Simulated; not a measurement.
{"formula": "Ca3Ge2As4", "space_group": "P2_1/c", "property": "point defect", "of": {"defect": "Ge vacancy", "site": ["Ge", "4e", 0.2096, 0.6271, 0.0311]}, "method": {"name": "HSE06 supercell at one k-point, with the atoms held where r²SCAN left them after a search in PBEsol, and corrected for its size", "program": "VASP 6.6.1, with our DFT code for the band gap and the permittivities, and pydefect 0.10.1 for the correction"}, "notes": ["VASP then ran HSE06 on six of the defect's structures and on the perfect cell, with the atoms held. Those are the states that were stable in r²SCAN or might become so, and the hybrid hasn't tested any other charge. The valence-band top is the perfect cell's highest level, moved by r²SCAN's step from its k-point to the true top, and the gap of 1.2 eV is HSE06's by our DFT code."], "caution": "Some of these results are doubtful; see the notes after them.", "values": {"host_band_gap_eV": 1.22, "stable_charges": null, "transition_levels": [{"charges": "+2/0", "above_valence_band_eV": null, "below_conduction_band_eV": null}, {"charges": "0/-3", "above_valence_band_eV": null, "below_conduction_band_eV": null}, {"charges": "-3/-4", "above_valence_band_eV": null, "below_conduction_band_eV": null}]}, "structure": {"cell": {"a": 7.311, "b": 17.932, "c": 7.271, "beta": 111.66}, "sites": [["Ca", "4e", 0.2176, 0.1833, 0.0127], ["Ca", "4e", 0.2556, 0.0583, 0.5115], ["Ca", "4e", 0.2627, 0.5616, 0.5022], ["Ge", "4e", 0.2096, 0.6271, 0.0311], ["Ge", "4e", 0.3185, 0.7409, 0.9205], ["As", "4e", 0.0027, 0.5595, 0.7453], ["As", "4e", 0.03, 0.6862, 0.2238], ["As", "4e", 0.4857, 0.1954, 0.7684], ["As", "4e", 0.4946, 0.0659, 0.2526]], "relaxed_in": "r²SCAN", "starting_structure": "a measured one from the Crystallography Open Database"}, "ground_state": {"method": "r²SCAN", "program": "our DFT code", "energy_above_hull_meV_per_atom": 0, "magnetic_order": "none"}, "notes_on_the_results": {"notes": ["Charges from +2 to −4 were calculated, in a supercell of 108 atoms whose images lie 12.1 Å apart. There, at one mean-value k-point, away from Γ, VASP relaxed 26 defect structures with PBEsol, and then, with r²SCAN, the best at each charge that the defect held. A relaxation stops, often at its first step in the second functional, once it is predicted to gain under 4 meV more in the first or 8 meV in the second, and that gain is counted. One that runs out of steps may have up to 50 meV left. The size correction (after Kumagai and Oba) uses a static permittivity of 16.3 to 17.7 by axis. Of two sites it is on the one that is lowest at a charge of 0, by 1.51 eV in PBEsol. Its other charges were started only there, and on another site its levels may differ.", "As the Fermi level rises through the gap, the defect's charge seems to go from +2 to 0, then −3, then −4. (+2/0) isn't settled: at a charge of +1, its electron might trap itself in so polar a crystal, and no distortion that would trap it was calculated. Whatever that state's energy, the charges +2 and 0 cross 0.47 eV above the valence-band top and 0.75 eV below the conduction-band bottom. The charge of 0 may not be stable at all, since the state at a charge of +1 may lie lower. (0/−3) isn't settled, and came out 1.00 eV above the valence-band top and 0.22 eV below the conduction-band bottom. It takes more than one electron at once (negative U), and there the charge −1 lies 0.41 eV higher and −2 lies 0.53 eV higher. (−3/−4) isn't settled, and came out 1.10 eV above the valence-band top and 0.12 eV below the conduction-band bottom.", "Counting from the valence-band top, the study from r²SCAN's energies, in the same gap, has (+2/0) unsettled at 0.38 eV; (0/−3) at 0.87 eV; (−3/−4) at 1.08 eV.", "At a charge of 0, one As atom nearby moves 2.2 Å, into the empty site, and then has 2 As at 2.47 Å and 1 Ge at 2.51 Å. At a charge of +2, one As atom nearby moves 2.2 Å, into the empty site, and then has 2 As at 2.44 to 2.47 Å and 1 Ge at 2.48 Å. At a charge of −3, with one unpaired electron and 63% of the atoms' spin on one Ge and two As, one Ge atom nearby moves 1.9 Å, into the empty site (so that the vacancy is then on that atom's site), and then has 4 As at 2.51 to 3.01 Å. At a charge of −4, one Ge atom nearby moves 1.7 Å, to lie between two empty sites, and then has 3 As at 2.63 to 2.82 Å.", "That near the conduction-band bottom, and at so high a charge, (0/−3) and (−3/−4) may not lie in the gap at all, given the error of the correction for the cell's size.", "At a charge of 0 and +2 it has in effect become As on Ge's site beside a vacancy of As. No barrier to that change was calculated, so a plain vacancy may persist, with other levels. At a charge of −3 the vacancy has moved from the site that is named to a neighbouring one, which may be of another kind. Only the nearest neighbours are listed, so longer bonds may be left out.", "The study in r²SCAN has these doubts, which the hybrid hasn't tested. Two or more of the vacancy's holes can bond the anions around it in many ways, and the search began from few of those. In our tests on cations' vacancies a wider one lowered some states by over 1 eV, and changed the stable charges of 25 of 38, mostly by adding a positive one low in the gap. So at the charges that hold that many holes the energy may be too high, and a stable charge or a level may be missing or wrong.", "The remaining notes are on the crystal's structure and ground state.", "At its size, the gap in r²SCAN is typically 20 to 40% too narrow, by our tests, and can be under half the real one."], "on_the_method": {"known_error": "This sort of defect wasn't checked systematically, but donors' levels deeper than 0.1 eV were 0.3 eV from measured ones on average, and anion vacancies' 0.5 eV."}}, "run_times": {"this_property": ["Our DFT code, r²SCAN single point (36 atoms, 12 k-points): 30 s on 4 vCPUs (AMD EPYC).", "Our DFT code, HSE06 single point with band energies (36 atoms, 10 k-points, bands at 2 k-points): 5.3 min on 32 vCPUs (Intel Xeon).", "Our DFT code, r²SCAN single point with band energies (36 atoms, 24 k-points, bands at 4 k-points): 18 s on 16 vCPUs (AMD EPYC).", "Our DFT code, r²SCAN DFPT Γ-point phonons, permittivity and Born charges with their ground state (36 atoms, 24 k-points, 50-point k-mesh for the density and further k-points of its own for the field's response): 17 min on 16 vCPUs (Intel Xeon).", "pydefect, finite-size charge corrections, 33 runs: 2 to 6 s each on 4 vCPUs, summing to 1.7 min.", "Its runs, timed or not, include those on the perfect crystal, and the semilocal search for the defect's structures."]}}